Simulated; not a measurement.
{"formula": "Cu2ZnSnSe3S", "space_group": "P1", "property": "point defect", "of": {"defect": "Sb on Sn's site"}, "method": {"name": "HSE06 supercell at one k-point, with the atoms held where r²SCAN left them after a search in PBEsol, and corrected for its size", "program": "VASP 6.6.1, with our DFT code for the band gap and the permittivities, and pydefect 0.10.1 for the correction"}, "notes": ["Charges from +1 to −1 were calculated, in a supercell of 48 atoms whose images lie 10.5 Å apart. There, at one mean-value k-point, away from Γ, VASP relaxed nine defect structures with PBEsol, and then, with r²SCAN, the best at each charge that the defect held. A relaxation stops, often at its first step in the second functional, once it is predicted to gain under 4 meV more in the first or 8 meV in the second, and that gain is counted. One that runs out of steps may have up to 50 meV left. The size correction (after Kumagai and Oba) uses a static permittivity of 12.4 to 13.3 by axis, from our DFT code's perturbation theory with r²SCAN. That functional gives this crystal a direct gap of only 0.19 eV, so the permittivity is a rough one, from a coarse k-mesh that avoids the points of high symmetry.", "Only the nearest neighbours are listed, so longer bonds may be left out.", "The remaining notes are on the crystal's structure and ground state.", "r²SCAN puts Cu's and Ag's filled d levels too high, so such a compound's gap is typically 0.6 to 1.1 eV too narrow, and can close."], "caution": "Some of these results are doubtful; see the notes after them.", "structure": {"cell": {"a": 5.625, "b": 5.627, "c": 6.872, "alpha": 114.05, "beta": 113.9, "gamma": 90.16}, "sites": [["Cu", "1a", 0, 0, 0], ["Cu", "1a", 0.2953, 0.7635, 0.5282], ["Zn", "1a", 0.5277, 0.4827, 0.0084], ["Sn", "1a", 0.7702, 0.2402, 0.5157], ["Se", "1a", 0.1623, 0.6411, 0.7755], ["Se", "1a", 0.3739, 0.373, 0.2542], ["Se", "1a", 0.9134, 0.8537, 0.2547], ["S", "1a", 0.6448, 0.1129, 0.7714]], "relaxed_in": "r²SCAN", "starting_structure": "a calculated one from the Materials Project"}, "values": {"host_band_gap_eV": 0.91, "stable_charges": [1, 0], "transition_levels": [{"charges": "+1/0", "above_valence_band_eV": 0.51, "below_conduction_band_eV": 0.4}]}, "ground_state": {"method": "r²SCAN", "program": "our DFT code", "energy_above_hull_meV_per_atom": 16, "magnetic_order": "none"}, "notes_on_the_results": {"notes": ["VASP then ran HSE06 on three of the defect's structures and on the perfect cell, with the atoms held. Those are the states that were stable in r²SCAN or might become so, and the hybrid hasn't tested any other charge. The valence-band top is the perfect cell's highest level, moved by r²SCAN's step from its k-point to the true top, and the gap of 0.9 eV is HSE06's by our DFT code. These values leave out spin–orbit coupling, which narrows the ground state's gap by 0.02 eV.", "As the Fermi level rises through the gap, the defect's charge goes from +1 to 0. (+1/0) lies 0.51 eV above the valence-band top and 0.40 eV below the conduction-band bottom. No negative state was found to be stable in the gap (though the crossing (0/−1) lies only 0.02 eV inside the conduction band).", "Counting from the valence-band top, the study from r²SCAN's energies, in the same gap, has (+1/0) at 0.55 eV.", "At a charge of +1, it has 1 S at 2.49 Å and 3 Se at 2.59 to 2.62 Å, where Sn had 1 S at 2.48 Å and 3 Se at 2.57 Å. At a charge of 0, with one unpaired electron and 73% of the atoms' spin on one S, three Se and one Sb, it has 1 S at 2.58 Å and 3 Se at 2.66 Å, where Sn had 1 S at 2.48 Å and 3 Se at 2.57 Å.", "Not every starting structure settled in the search for a distortion that traps an electron at a charge of +1, so a lower state at a charge of 0 may have been missed."], "on_the_method": {"known_error": "Twenty donors' levels were 0.13 eV from measured ones on average, but the eight deeper than 0.1 eV were 0.3 off and the worst 1.2."}}, "run_times": {"this_property": ["Our DFT code, r²SCAN single point (8 atoms, 4×4×4 k-mesh): 30 s on 4 vCPUs (Intel Xeon Platinum 8124M).", "Our DFT code, HSE06 single point with band energies, 2 runs (8 atoms, 100 k-points): 83 s (bands at 2 k-points) and 3.5 min (bands at 7 k-points) on 16 vCPUs.", "Our DFT code, HSE06 single point (8 atoms, 100 k-points): 2.8 min on 16 vCPUs (AMD EPYC).", "Our DFT code, r²SCAN single point with band energies (8 atoms, 5×5×5 k-mesh, bands at 4 k-points): 17 s on 4 vCPUs (Intel Xeon 6975P-C).", "Our DFT code, r²SCAN DFPT permittivity and Born charges with their ground state (8 atoms, 4×4×4 k-mesh): 10 min on 4 vCPUs (AMD EPYC 9R45).", "Our DFT code, r²SCAN DFPT Γ-point phonons with their ground state (8 atoms, 4×4×4 k-mesh): 4.3 min on 4 vCPUs (Intel Xeon 6975P-C).", "pydefect, finite-size charge corrections, 10 runs: 2 to 3 s each on 4 vCPUs, summing to 21 s.", "Its runs, timed or not, include those on the perfect crystal, and the semilocal search for the defect's structures."]}}